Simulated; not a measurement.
{"formula": "BaPdInSi2", "space_group": "I4mm", "property": "relaxed structure and formation energy", "method": {"name": "r²SCAN", "program": "dft", "known_error": "On alloys and other crystals with few anions or none in our tests, it missed measured formation enthalpies by 0.05 eV per atom and volumes by 1.5% on average. Its competing phases and elements may have used any of our builds. Put on one zero, their energies agreed within 0.13 meV per atom in nine of ten, but about one magnetic run in fifty ended in another state."}, "notes": ["A learned potential took the relaxation's first steps, and DFT finished it. No distortion of lower symmetry was looked for, except any that an order of spins or orbitals brings, so the crystal may be unstable against one.", "The hull is built from a list of measured and predicted phases of these elements, in the same method. Most of those were relaxed by a learned potential and then loosely by DFT, which in a few left the potential's cell as it was.", "In our tests the cohesive energies of 22 transition metals missed by 0.4 eV per atom on average, and a compound carries its elements' errors in proportion.", "The states at the Fermi level are averaged over about 0.1 eV.", "Our list of phases has no other structure of this formula, so none was compared."], "structure": {"cell": {"a": 4.579, "c": 10.737}, "sites": [["Ba", "2a", 0, 0, 0], ["Pd", "2a", 0, 0, 0.3446], ["In", "2a", 0, 0, 0.6068], ["Si", "4b", 0, 0.5, 0.2574]], "relaxed_in": "r²SCAN", "before_relaxation": {"source": "a calculated one from the Open Quantum Materials Database", "space_group": "I4mm", "cell": {"a": 4.601, "c": 10.726}, "sites": [["Ba", "2a", 0, 0, 0], ["Pd", "2a", 0, 0, 0.3464], ["In", "2a", 0, 0, 0.6075], ["Si", "4b", 0, 0.5, 0.2587]]}}, "values": {"formation_energy_eV_per_atom": -0.468, "energy_above_hull_meV_per_atom": 116, "cohesive_energy_eV_per_atom": 4.04, "band_gap_eV": 0.0, "states_at_fermi_level_per_eV_per_atom": 0.29, "unenhanced_sommerfeld_coefficient_mJ_per_K2_per_mol_of_atoms": 0.68, "density_g_per_cm3": 6.12, "volume_Å3_per_atom": 22.51, "magnetic_order": "none", "dimensions_of_bonding": 3, "is_polar": true, "nearest_neighbours_Å": {"Pd–Si": 2.47, "In–Si": 2.8, "Ba–In": 3.43}, "neighbours": {"Ba": "4 In at 3.43 Å, 8 Si (4 at 3.47 and 4 at 3.59 Å) and 5 Pd (4 at 3.64 and 1 at 3.70 Å)", "Pd": "4 Si at 2.47 Å, 1 In at 2.82 Å and 5 Ba (4 at 3.64 and 1 at 3.70 Å)", "In": "4 Si at 2.80 Å, 1 Pd at 2.82 Å and 4 Ba at 3.43 Å", "Si": "2 Pd at 2.47 Å (136° apart), 2 In at 2.80 Å, 4 Si at 3.24 Å and 4 Ba (2 at 3.47 and 2 at 3.59 Å)"}, "lowest_mixture_of_other_formulas": [{"formula": "BaPd2Si2", "space_group": "C2/c", "share_of_atoms": 0.447, "formation_energy_eV_per_atom": -0.771, "structure_is_by_analogy": true}, {"formula": "Ba4Pd2Si21", "space_group": "Ama2", "share_of_atoms": 0.284, "formation_energy_eV_per_atom": -0.301, "structure_is_by_analogy": true}, {"formula": "BaIn4", "space_group": "I4/mmm", "share_of_atoms": 0.158, "formation_energy_eV_per_atom": -0.513, "structure_is_from": "the Materials Project"}, {"formula": "BaIn2", "space_group": "Imma", "share_of_atoms": 0.111, "formation_energy_eV_per_atom": -0.655, "structure_is_from": "the Materials Project"}], "energy_above_that_mixture_meV_per_atom": 116}, "notes_on_the_results": {"notes": ["The formation energy is relative to bcc Ba, fcc Pd (ferromagnetic in r²SCAN, unlike the real metal; the moments lower that metal by about 10 meV per Pd atom), tetragonal In and diamond Si.", "No moments survive from a start with parallel spins."]}, "run_times": {"relaxation_and_ground_state": ["The learned potential PET-MAD, first guess at the structure, which DFT may not use (5 atoms): 12 s on 4 vCPUs (AMD EPYC).", "r²SCAN single point, 4 runs (5 atoms): from 14 s (288 k-points, light settings) to 21 s (288 k-points, spin-polarised, light settings) on 4 vCPUs (Intel Xeon), summing to 71 s.", "r²SCAN relaxation (5 atoms, 400 k-points, 4 steps): 18 s on 4 vCPUs (Intel Xeon).", "r²SCAN single point with band energies (5 atoms, 400 k-points, bands at 184 k-points): 28 s on 4 vCPUs (Intel Xeon).", "Together these used 8.6 vCPU-minutes."]}}